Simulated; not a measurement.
{"formula": "GdPdBi", "space_group": "F-43m", "property": "relaxed structure and ground state", "method": {"name": "vdW-DF-cx", "program": "VASP 6.6.1", "in_general": "The crystal is relaxed with density functional theory in VASP, a plane-wave PAW code, using vdW-DF-cx, a nonlocal van der Waals functional, with spin. DFT starts from a learned potential's guess (PET-MAD or PET-OMat) where that lies near the starting structure, and from the starting structure too where the guess goes far. A few collinear magnetic orders are tried wherever a moment survives, and the relaxation keeps the starting symmetry unless such an order lowers it. All this is at 0 K, for perfectly ordered crystals, without zero-point energy, spin–orbit coupling or a Hubbard U. VASP gives the energies, forces and stresses, and our own optimiser moves the atoms and the cell, with the stress corrected for the finite cutoff.", "caveats": ["Spin–orbit coupling, which is left out, may narrow or close this gap. In our tests on 266 insulators with bismuth, pooled over methods from PBE and r²SCAN to hybrids and G₀W₀, it took 0.45 eV off the gap in the median, and up to 1.7."]}, "caution": "Some of these results are doubtful; see the notes after them.", "values": {"volume_Å3_per_atom": 24.84, "density_g_per_cm3": 10.53, "formation_energy_eV_per_atom": -0.948, "band_gap_eV": 0.06, "least_direct_gap_eV": 0.06, "magnetic_order": "antiferromagnetic", "net_spin_moment_μB_per_formula_unit": 0.0, "largest_atomic_spin_moment_μB": 6.95}, "structure": {"cell": {"a": 6.68}, "sites": [["Gd", "4a", 0, 0, 0], ["Pd", "4c", 0.25, 0.25, 0.25], ["Bi", "4b", 0.5, 0.5, 0.5]], "relaxed_in": "vdW-DF-cx", "starting_structure": "a calculated one from the Materials Project", "before_relaxation": {"space_group": "F-43m", "cell": {"a": 6.736}, "sites": [["Gd", "4a", 0, 0, 0], ["Pd", "4c", 0.25, 0.25, 0.25], ["Bi", "4b", 0.5, 0.5, 0.5]]}}, "notes_on_the_results": {"notes": ["Relaxed GdPdBi: space group F-43m, 3 atoms in the primitive cell, 24.84 Å³ per atom, 10.53 g/cm³", "Neighbours: Gd has 4 Pd at 2.89 Å and 6 Bi at 3.34 Å. Pd has 4 Gd at 2.89 Å and 4 Bi at 2.89 Å. Bi has 4 Pd at 2.89 Å and 6 Gd at 3.34 Å.", "Formation energy: −0.948 eV per atom, from hcp Gd (space group P6_3/mmc, antiferromagnetic in vdW-DF-cx, unlike the real metal), fcc Pd (space group Fm-3m) and rhombohedral Bi (space group R-3m).", "Magnetism: undecided, since the lowest states are too close to rank with confidence. One has a net moment of 7.0 μB per formula unit, and the results here are for another, which is antiferromagnetic, with no net moment. Spins are opposed in half of the Gd–Gd pairs at 4.72 Å and in all at 6.68 Å. The spins form alternating (111) layers, 3.9 Å apart. The moments within atomic spheres, whose radii are about 0.4 of each atom's shortest bond and so grow with it, are Gd ±6.95 μB.", "This is the lowest state found from four collinear starts. On the structure relaxed from parallel spins, rougher runs with fewer k-points give the states these energies in meV per Gd, by the share of Gd–Gd pairs that are opposed: this order (half at 4.72 Å and all at 6.68 Å), −3.5; 2/3 at 4.72 Å and 1/3 at 6.68 Å, −1.4; parallel, 0; 2/3 at 4.72 Å and none at 6.68 Å, +0.1. With the full k-points, and relaxed only where that promised a gain, this state lies 3.5 meV per Gd below parallel spins. This order promised next to none, so its structure is the one to which the parallel start relaxed.", "Band gap (vdW-DF-cx): 0.06 eV, direct. That is in the zone of the magnetic cell, which is twice as large as the crystal's primitive cell and folds its bands. Spin–orbit coupling, which is left out, may narrow or close this gap. In our tests on 266 insulators with bismuth, pooled over methods from PBE and r²SCAN to hybrids and G₀W₀, it took 0.45 eV off the gap in the median, and up to 1.7."]}, "run_times": {"this_calculation": ["VASP, vdW-DF-cx single point, 8 runs (spin-polarised): from 24 s (3 atoms, 4×4×4 k-mesh, light settings) to 6.3 min (12 atoms, 128 k-points, light settings) on 16 vCPUs, summing to 19 min.", "The learned potential PET-OMat, finite-difference Hessian to precondition DFT's relaxation, 2 runs (3 atoms): 6 to 8 s each on 4 vCPUs (AMD EPYC).", "VASP, vdW-DF-cx relaxation, 3 runs (3 atoms, spin-polarised, 3 steps): from 2.1 min (7×7×7 k-mesh) to 4.3 min (12×12×12 k-mesh) on 16 vCPUs (AMD EPYC), summing to 9.0 min.", "VASP, vdW-DF-cx single point with band energies (6 atoms, 864 k-points, bands at 104 k-points, spin-polarised): 10 min on 16 vCPUs (AMD EPYC).", "Together these used 10 vCPU-hours."]}}